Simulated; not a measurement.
{"formula": "Sc4MgRhGa2", "space_group": "R-3m", "property": "optical response and colour of a metal", "method": {"name": "r²SCAN", "program": "dft", "known_error": "In our tests on 21 metals, its reflectance near 633 nm missed the measured one by 4 percentage points in the median, but by 19 to 28 in copper, TiN and AuAl₂, and in an earlier test by 38 in VN."}, "notes": ["The spectrum is that of independent particles, without local fields or spin–orbit coupling. The free electrons' damping isn't calculated, but taken as 0.1 eV. The transitions between bands are smeared by 0.1 eV, and their lifetimes, which would smooth peaks and dips, are left out.", "A reflectance is a flat surface's at normal incidence, and the colour is that of its mirror reflection in daylight. They and ε are means over polarisations. The film is free-standing and has that mean ε, and the sunlight is AM1.5G. The sphere is far smaller than the wavelength, and a value for a range is a mean over photon energy.", "The lowest plasmon is taken as the first energy at which ε₁ rises through zero with an ε₂ under 2, or under 5 if that zero is sharp. The strongest peak of energy loss can lie far higher. Over 8 eV ε₁ often grazes zero, so the plasmon can be many eV wide, and another zero could have counted. Its energy hasn't been tested against measurement."], "structure": {"cell": {"a": 4.76, "c": 23.199}, "sites": [["Sc", "6c", 0, 0, 0.1322], ["Sc", "6c", 0, 0, 0.3858], ["Mg", "3a", 0, 0, 0], ["Rh", "3b", 0, 0, 0.5], ["Ga", "6c", 0, 0, 0.2589]], "relaxed_in": "r²SCAN", "starting_structure": "a calculated one from the Alexandria database"}, "values": {"unscreened_plasma_energy_of_free_electrons_eV": 3.36, "least_unscreened_plasma_energy_over_polarisations_eV": 3.29, "polarisation_of_plasmon_and_onset": "none, as they are those of the mean ε", "lowest_plasmon_eV": 13.4, "interband_onset_eV": null, "reflectance_percent": {"450 nm": 46, "550 nm": 53, "633 nm": 54, "650 nm": 54}, "permittivity_at_633_nm": {"ε1": 0.79, "ε2": 21}, "interband_ε2": {"0.5 eV": 41, "0.75 eV": 36, "1 eV": 25, "1.25 eV": 21, "1.5 eV": 20, "2 eV": 21, "3 eV": 12, "5 eV": 9.4}, "colour_CIELAB": {"L*": 78, "a*": -1, "b*": 6, "C*": 6}, "sunlight_absorbed_by_an_opaque_piece_percent": 46, "daylight_through_a_10_nm_film_percent": 25, "width_of_hyperbolic_range_eV": 0.0, "absorption_of_a_small_sphere_in_water_um2_per_um3": {"400 to 700 nm": 17, "700 to 1350 nm": 6.0}, "mean_interband_ε2_from_800_to_2500_nm": 27}, "ground_state": {"method": "r²SCAN", "program": "dft", "energy_above_hull_meV_per_atom": 49, "magnetic_order": "none"}, "notes_on_the_results": {"notes": ["The free electrons' plasma energy is 3.36 eV (3.3 across c and 3.5 along c). The mean ε₁ first rises through zero at 1.14 eV, but with an ε₂ of 22 that is too damped to count as a plasmon. The lowest zero that is sharp, or has little loss, is the plasmon at 13.40 eV.", "The mean ε₂ of the transitions between bands is already over 1 at 0.3 eV, the lowest energy that is looked at, so no onset is given. A clear window, in which it stays under 1 just above the plasmon, is looked for only where the plasmon lies under 5 eV.", "At 633 nm, depending on the polarisation, it reflects 53% across c and 56% along c, a contrast of 3 points.", "The absorption of a small sphere of it in water has no strong, clear peak between 0.5 and 5 eV, but rises to 57 μm² per μm³ by 5 eV. The sphere's plasmon needs ε₁ near −3.5 and a small ε₂.", "From 3.14 eV to 3.53 eV, ε₁ is negative for one polarisation and positive for another, and that is the widest of several such stretches. But to count as hyperbolic it has to be larger in size than ε₂ in both, and no such range is 0.05 eV wide. Within that stretch it comes nearest at 3.44 eV, where ε is 1.2 + 12i across c and −0.57 + 11i along c."]}, "run_times": {"this_property": ["r²SCAN single point with independent-particle optics (8 atoms, 500 k-points, 119 bands, k·p interpolation between the k-points): 74 s on 4 vCPUs (AMD EPYC)."]}}